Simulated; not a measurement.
{"formula": "ZnV3O7", "space_group": "P-1", "property": "lattice thermal conductivity", "of": {"temperature_K": 300}, "method": {"name": "the phonons' Boltzmann equation with three-phonon, four-phonon and isotope scattering but none by spins, and wave-like tunnelling between branches, on forces from r²SCAN+U", "program": "The DFT code, phono3py 4.13 and FourPhonon 1.3, with our own scripts for the force constants", "known_error": "In our test of r²SCAN near 300 K on 7 crystals with such strongly damped phonons, it was typically a factor of 1.4 from the measured value, and mostly too low. None of those was a metal or a magnet, or held hydrogen."}, "notes": ["The crystal is taken as perfectly ordered, and any mixing of its elements on one kind of site, as in a solid solution, would usually lower the conductivity, and greatly if their masses differ widely.", "The conductivity is a mean over directions, for the perfect lattice as it is at 0 K, whether or not that survives to this temperature.", "The force constants were fitted to the forces in 142 randomly displaced supercells, with Born charges found by perturbation theory with PBEsol+U, on the crystal as relaxed in that, with a U of 2.4 eV on V.", "The forces are those of the ferrimagnetic state that was calculated, at 0 K. Heat that the spins carry is left out, and so is their scattering of phonons. That scattering would lower the lattice's part, above all where the spins are disordered. In our test at 300 K, MnF₂, MnO and MnTe, and NiO and Fe₂O₃ with a U, came out at 0.7 to 1.4 times their measured conductivities, but Cr₂O₃ at 3.4 times.", "The strongest bonds set the cubic forces' share, which says little of a loosely held atom.", "The carriers' medians are weighted by the heat that each mode carries, and that of the free path needn't be the product of the other two. These medians follow whichever modes still carry the heat, so more scattering can raise them.", "The carriers' speed along a direction is only its part that way, and the figures that name no direction are of the mean.", "Branches are counted from the lowest at each wavevector.", "The phonons' mesh has 343 wavevectors, and a listed mode's share of the heat is that of all its equivalent wavevectors together. The modes nearest Γ also stand for the longer waves that the mesh misses, so their shares, and those of the lowest frequencies, depend on the mesh.", "Tunnelling between branches is in the conductivity, and is left out of the shares of the heat and of the medians.", "An element's sites are numbered in the order in which the structure lists them.", "The heat capacity and the diffusivity too are the vibrations' alone.", "Wavevectors q are in the reciprocal axes of the conventional cell.", "The remaining notes are on the crystal's structure and ground state.", "r²SCAN+U can choose the wrong magnetic order, or give one to a crystal that really has none.", "A U can give moments to a compound with one d electron that really has none, as it does the metal SrVO₃, and VO₂, whose ions really pair."], "caution": "Some of these results are doubtful; see the notes after them.", "structure": {"cell": {"a": 6.516, "b": 6.592, "c": 6.627, "alpha": 71.08, "beta": 71.4, "gamma": 72.09}, "sites": [["Zn", "2i", 0.1457, 0.127, 0.1158], ["V", "2i", 0.1234, 0.2755, 0.5758], ["V", "2i", 0.2791, 0.5852, 0.1289], ["V", "2i", 0.4236, 0.8543, 0.7079], ["O", "2i", 0.011, 0.3271, 0.8739], ["O", "2i", 0.117, 0.9879, 0.6752], ["O", "2i", 0.1685, 0.5805, 0.4439], ["O", "2i", 0.2568, 0.2632, 0.2614], ["O", "2i", 0.3343, 0.877, 0.0004], ["O", "2i", 0.4151, 0.5501, 0.8365], ["O", "2i", 0.4458, 0.1655, 0.5775]], "relaxed_in": "r²SCAN+U (U = 1 eV on V)", "starting_structure": "a guess, made by putting other elements into another crystal's structure, and relaxing or resizing it with learned potentials"}, "values": {"conductivity_W_per_m_K": 2.4, "conductivity_by_axis_W_per_m_K": {"a": 2.2, "b": 2.0, "c": 2.1}, "principal_conductivities_W_per_m_K": [1.4, 2.9, 2.9], "isotopically_pure_conductivity_W_per_m_K": 2.4, "conductivity_in_100_nm_grains_W_per_m_K": 2.1, "conductivity_by_axis_within_one_100_nm_grain_W_per_m_K": {"a": 1.8, "b": 1.7, "c": 1.8}, "frequency_below_which_heat_is_carried_in_100_nm_grains_cm-1": {"50%": 55, "90%": 251}, "percent_of_heat_by_the_lowest_three_branches_in_100_nm_grains": 66, "lattice_thermal_diffusivity_mm2_per_s": 0.88, "isochoric_heat_capacity_MJ_per_m3_K": 2.73, "heat_carriers": {"median_free_path_nm": 15, "median_speed_km_per_s": 2.9, "median_lifetime_ps": 3.7, "percent_of_heat_capacity_that_carries_half_the_heat": 0.52}, "heat_carriers_along_the_best_direction": {"median_speed_km_per_s": 2.2, "median_lifetime_ps": 3.7, "percent_of_heat_capacity_that_carries_half_the_heat": 0.35}, "heat_carriers_along_the_worst_direction": {"median_speed_km_per_s": 2.3, "median_lifetime_ps": 8.5, "percent_of_heat_capacity_that_carries_half_the_heat": 0.13}, "frequency_below_which_heat_is_carried_cm-1": {"50%": 52, "90%": 220}, "percent_of_heat_by_frequency_cm-1": {"0 to 50": 41, "50 to 100": 36, "100 to 150": 6, "150 to 200": 5, "200 to 250": 3, "250 to 300": 2, "300 to 350": 1, "over 350": 5}, "percent_of_heat_by_branch": {"1": 28, "2": 26, "3": 18, "4": 3, "5": 4, "6": 1, "7 to 66": 20}, "modes_that_carry_the_most_heat": [{"branch": 1, "at": "q = (1/7, 0, 0)", "equivalent_wavevectors": 2, "frequency_cm-1": 19, "speed_km_per_s": 3.1, "lifetime_ps": 37, "percent_of_heat": 3.8}, {"branch": 3, "at": "q = (0, 0, 1/7)", "equivalent_wavevectors": 2, "frequency_cm-1": 53, "speed_km_per_s": 6.4, "lifetime_ps": 8.2, "percent_of_heat": 3.5}, {"branch": 2, "at": "q = (0, 1/7, 1/7)", "equivalent_wavevectors": 2, "frequency_cm-1": 34, "speed_km_per_s": 4.0, "lifetime_ps": 21, "percent_of_heat": 3.4}, {"branch": 3, "at": "q = (1/7, 1/7, 0)", "equivalent_wavevectors": 2, "frequency_cm-1": 51, "speed_km_per_s": 6.1, "lifetime_ps": 6.6, "percent_of_heat": 2.5}, {"branch": 1, "at": "q = (0, 1/7, 0)", "equivalent_wavevectors": 2, "frequency_cm-1": 18, "speed_km_per_s": 2.9, "lifetime_ps": 26, "percent_of_heat": 2.4}, {"branch": 2, "at": "q = (0, 1/7, 0)", "equivalent_wavevectors": 2, "frequency_cm-1": 32, "speed_km_per_s": 4.4, "lifetime_ps": 11, "percent_of_heat": 2.2}, {"branch": 3, "at": "q = (0, 1/7, 0)", "equivalent_wavevectors": 2, "frequency_cm-1": 53, "speed_km_per_s": 6.6, "lifetime_ps": 4.6, "percent_of_heat": 2.1}, {"branch": 1, "at": "q = (1/7, 0, 1/7)", "equivalent_wavevectors": 2, "frequency_cm-1": 29, "speed_km_per_s": 3.1, "lifetime_ps": 20, "percent_of_heat": 2.0}], "heat_capacity_weighted_anharmonic_linewidth_percent_of_frequency": 5.5, "cubic_forces_at_classical_thermal_displacements_percent_of_harmonic": 17, "four_phonon_percent_of_heat_carrying_phonons_scattering": 10, "tunnelling_percent_of_conductivity": 31}, "ground_state": {"method": "r²SCAN+U", "program": "dft", "energy_above_hull_meV_per_atom": 89, "magnetic_order": "ferrimagnetic"}, "notes_on_the_results": {"notes": ["The direction of the lowest principal value lies 39° from b.", "The conductivity would be 8% higher without four-phonon scattering, and 1% lower in the relaxation-time approximation.", "Our own correction for the longest sound waves, which phono3py's mesh samples poorly, gives 11% of the conductivity.", "The grains' walls are taken to scatter every phonon. The conductivity in grains includes 0.73 W/(m K) of tunnelling, which was calculated again with the walls' scattering added to the modes' widths. The values by axis within one grain include tunnelling.", "Tunnelling isn't calculated again for the mean values without four-phonon scattering and with one isotope of each element, but is held at 0.73 W/(m K).", "By the fitted force constants, the lowest optical mode at Γ is 70 cm⁻¹, with 57% of its kinetic energy on V (38% on V1 and 13% on V3) and 34% on Zn; and the lowest mode of the waves that double the cell, at q = (1/2, 1/2, 1/2), is 28 cm⁻¹, with 51% of its kinetic energy on V (17% on V3 and 17% on V1), 27% on O and 23% on Zn. Under 40 cm⁻¹ the fit can be off by tens of cm⁻¹, and can hide a weak instability. A mode can be low because its atoms are heavy, so these shares needn't show which atom is held most loosely.", "At 300 K its phonons are strongly damped. Heat then also shifts their frequencies, which is left out, and can change the value by a third or more.", "A separate calculation of its harmonic spectrum, by frozen waves, found no imaginary mode at its own wavevectors.", "The remaining notes are on the crystal's structure and ground state.", "The crystal's relaxation began in space group R-3 with 22 atoms in the primitive cell, and didn't keep that symmetry."]}, "run_times": {"this_property": ["Drawing of randomly displaced supercells: 5 s on 4 vCPUs (AMD EPYC).", "r²SCAN+U single point, 146 runs (spin-polarised): from 41 s (66 atoms, 9 k-points) to 6.3 min (110 atoms, 6 k-points) on 16 vCPUs, summing to 4.4 h.", "PBEsol+U single point, 4 runs (22 atoms, spin-polarised): from 14 s (3×3×3 k-mesh, light settings) to 22 s (36 k-points) on 4 vCPUs (AMD EPYC), summing to 72 s.", "PBEsol+U single point (22 atoms, 168 k-points, spin-polarised): 26 s on 16 vCPUs (AMD EPYC).", "PBEsol+U search for the lowest filling of the orbitals, 2 runs (22 atoms, 12 k-points, spin-polarised, light settings): 14 to 65 s each on 4 vCPUs (AMD EPYC).", "PBEsol+U relaxation (22 atoms, 36 k-points, spin-polarised, 9 steps): 26 s on 16 vCPUs (AMD EPYC).", "PBEsol+U single point with band energies, 3 runs (22 atoms, 168 k-points, spin-polarised): from 23 s (bands at 15 k-points) to 33 s (bands at 157 k-points) on 16 vCPUs (AMD EPYC), summing to 85 s.", "PBEsol+U DFPT permittivity and Born charges with their ground state (22 atoms, 96 k-points, further k-points of its own for the field's response, spin-polarised): 2.8 min on 16 vCPUs (AMD EPYC).", "phono3py and FourPhonon, phonon Boltzmann transport with three-phonon scattering and randomly sampled four-phonon processes, after a fit of force constants to given forces (22 atoms, 343 three-phonon q-points): 25 min on 16 vCPUs (AMD EPYC).", "Together these used 79 vCPU-hours."]}}